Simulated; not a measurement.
{"formula": "Sc2W3Ge4", "space_group": "P2_1/c", "property": "plasma frequency and Fermi velocity", "method": {"name": "r²SCAN", "program": "The DFT code and BoltzTraP2 26.3.1", "known_error": "In our tests on 28 metals, its plasma frequencies missed the measured ones by 13% in the median and were mostly too high, most of all in the magnets Fe and FeSn, at 1.7 and 2.6 times the measured."}, "notes": ["BoltzTraP2 interpolated the bands from 4058 irreducible k-points. The sums over the Fermi surface are at 300 K, without spin–orbit coupling. The plasma frequency is Drude's, unscreened. All electrons are taken to have one mean free path λ, which isn't calculated. Correlations that make electrons heavier are left out."], "values": {"plasma_frequency_eV": 1.98, "rms_fermi_velocity_1e5_m_per_s": 2.74, "resistivity_times_mean_free_path_1e-16_ohm_m2": 37.9, "lowest_plasma_frequency_eV": 1.7, "highest_plasma_frequency_eV": 2.19, "resistivity_times_mean_free_path_along_best_axis_1e-16_ohm_m2": 32.0, "resistivity_times_mean_free_path_along_worst_axis_1e-16_ohm_m2": 49.5}, "structure": {"cell": {"a": 6.802, "b": 6.893, "c": 6.704, "beta": 109.22}, "sites": [["Sc", "4e", 0.3107, 0.173, 0.4458], ["W", "2a", 0, 0, 0], ["W", "4e", 0.2524, 0.6586, 0.2556], ["Ge", "4e", 0.0039, 0.1369, 0.6324], ["Ge", "4e", 0.4133, 0.5421, 0.6516]], "relaxed_in": "r²SCAN", "starting_structure": "a calculated one from the Alexandria database"}, "ground_state": {"method": "r²SCAN", "program": "dft", "energy_above_hull_meV_per_atom": 48, "magnetic_order": "none"}, "notes_on_the_results": {"notes": ["The plasma frequency is 2.19 eV along b, 2.02 normal to the ab plane and 1.70 along a, with a root mean square of 1.98. On their own k-mesh, these sums have 0.33 states per eV and atom at the Fermi level.", "The resistivity times λ is 32.0 × 10⁻¹⁶ Ω m² along b, 36.2 at 8° from the normal to the ab plane and 49.5 at 8° from a, with a harmonic mean of 37.9."]}, "run_times": {"this_property": ["r²SCAN single point with band energies, 13 runs (18 atoms, 150 k-points): from 27 s (bands at 75 k-points) to 2.7 min (bands at 1,015 k-points) on 16 vCPUs, summing to 15 min.", "BoltzTraP2, band interpolation and Boltzmann transport, 4 runs (18 atoms, 6 bands): from 3 s (75 irreducible k-points) to 7 s (1,469 irreducible k-points) on 4 vCPUs (AMD EPYC), summing to 17 s.", "BoltzTraP2, band interpolation and Boltzmann transport (18 atoms, 6 bands, 4,058 irreducible k-points): 33 s on 32 vCPUs (AMD EPYC).", "Together these used 4.4 vCPU-hours."]}}